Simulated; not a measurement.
{"formula": "C10H8N4O14SYb2", "space_group": "C2/c", "property": "effective masses", "method": {"name": "r²SCAN+rVV10 without spin–orbit coupling or phonons, as the bare bands' conductivity masses, averaged over each edge's carriers at 300 K", "program": "The DFT code and BoltzTraP2 26.3.1"}, "notes": ["The layers lie in the bc plane.", "A carrier's mass is the harmonic mean over directions.", "The distance to the next band is the least at one k-point, among the states within 0.1 eV of the edge.", "A density-of-states mass is that of one band with both spins which would hold as many carriers.", "Spin–orbit coupling on its heavy atoms can change the masses markedly.", "The moments are held in their order, which a real crystal may have lost at 300 K. Another order, even of nearly the same energy, can halve or double a heavy mass.", "Values are capped at 50 mₑ. A heavier mass is only rough, and the interpolation's noise can make it far too light.", "Coordinates of k are in the reciprocal axes of the conventional cell.", "The remaining notes are on the crystal's structure and ground state.", "r²SCAN binds trivalent Yb too weakly, by about 0.6 eV for each Yb atom beyond its usual error, and divalent YbCl₂ by 0.4, in our tests against measurement. It also puts Yb's filled 4f levels too high, which narrows the gap of a compound of divalent Yb or closes it.", "Beside the open 4f shell of trivalent Ce, Eu or Yb, the gap in r²SCAN+rVV10 usually opens at the 4f levels, and was 4 to 8 times too narrow in our tests on five oxides.", "r²SCAN+rVV10 can choose the wrong magnetic order, or give one to a crystal that really has none."], "caution": "Some of these results are doubtful; see the notes after them.", "structure": {"cell": {"a": 20.69, "b": 6.544, "c": 12.846, "beta": 107.26}, "sites": [["Yb", "8f", 0.1475, 0.0786, 0.2892], ["C", "8f", 0.0834, 0.4811, 0.0926], ["C", "8f", 0.1254, 0.3865, 0.9611], ["C", "8f", 0.1316, 0.2306, 0.0364], ["C", "8f", 0.1541, 0.4118, 0.8694], ["C", "8f", 0.1629, 0.027, 0.0469], ["O", "8f", 0.0428, 0.0923, 0.7006], ["O", "8f", 0.0484, 0.162, 0.3322], ["O", "8f", 0.1637, 0.4104, 0.3398], ["O", "8f", 0.17, 0.2552, 0.8262], ["O", "8f", 0.1711, 0.0587, 0.6389], ["O", "8f", 0.1795, 0.0574, 0.4717], ["O", "8f", 0.2383, 0.404, 0.6776], ["N", "8f", 0.0944, 0.458, 0.4992], ["N", "8f", 0.1062, 0.2932, 0.1184], ["H", "8f", 0.0598, 0.4218, 0.6388], ["H", "8f", 0.08, 0.3236, 0.459], ["H", "8f", 0.2204, 0.4492, 0.7355], ["H", "8f", 0.2134, 0.275, 0.6522], ["S", "4e", 0, 0.0315, 0.25]], "relaxed_in": "r²SCAN+rVV10", "starting_structure": "a measured one from the Crystallography Open Database"}, "values": {"electron_mass_mₑ": "over 50", "electron_masses_by_direction_mₑ": {"along b": 39, "at 5° from the normal to the ab plane": "over 50", "at 5° from a": "over 50"}, "electron_mass_within_layers_mₑ": "over 50", "electron_density_of_states_mass_mₑ": 21, "effective_density_of_conduction_states_at_300_K_per_cm3": 2.5e+21, "conduction_bottom_at": "zone-boundary point k = (0.5, 0.5, 0)", "distance_to_the_next_conduction_band_of_its_spin_eV": 0.0, "distance_to_the_conduction_bottom_of_the_other_spin_eV": 2.93, "hole_mass_mₑ": 4.9, "hole_masses_by_direction_mₑ": {"along c": 2.2, "along b": 7.0, "normal to the bc plane": 39}, "hole_mass_within_layers_mₑ": 3.4, "hole_density_of_states_mass_mₑ": 3.8, "effective_density_of_valence_states_at_300_K_per_cm3": 1.9e+20, "valence_top_at": "zone-boundary point k = (1, 0, 0)", "distance_to_the_next_valence_band_of_its_spin_eV": 0.0, "distance_to_the_valence_top_of_the_other_spin_eV": 0.02}, "ground_state": {"method": "r²SCAN+rVV10", "program": "dft", "energy_above_hull_meV_per_atom": 93, "magnetic_order": "ferromagnetic", "kind_of_order_is_decided_in_this_method": false}, "notes_on_the_results": {"notes": ["Electrons, whose edge lies at the zone-boundary point k = (0.5, 0.5, 0): 39.4 mₑ along b, 2500 at 5° from the normal to the ab plane and 4600 at 5° from a, with a harmonic mean of 120. Within the layers the mass runs from 39.4 mₑ along b to 2700 along c, with a harmonic mean of 78, or 44.1 with the heavier counted as 50. Their density-of-states mass, that of one band with both spins which would hold as many carriers as all their valleys do, is 21.3 mₑ. Two bands of one spin meet at the edge, to within 5 meV. The other spin's edge lies about 2.93 eV higher.", "The gap of these bands, 0.81 eV, is well under HSE06's, 3.91, so their edges may be other states than the real ones, or have other shapes.", "The remaining notes are on the crystal's structure and ground state.", "The magnetic order is undecided, since the lowest states are too close to rank with confidence."], "on_the_method": {"known_error": "We have no test on magnets or on bands as narrow as its electrons' and holes', whose masses depend strongly on the functional, and whose real carriers often hop as small polarons."}}, "run_times": {"this_property": ["r²SCAN+rVV10 single point with band energies, 8 runs (78 atoms, 60 k-points, spin-polarised): from 65 s (bands at 1 k-point) to 4.2 min (bands at 160 k-points) on 16 vCPUs (AMD EPYC), summing to 25 min.", "BoltzTraP2, band interpolation and Boltzmann transport (78 atoms, 32 bands, 276 irreducible k-points): 9 s on 4 vCPUs (AMD EPYC).", "Together these used 6.6 vCPU-hours."]}}